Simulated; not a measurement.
{"formula": "NaMnBrCl2", "space_group": "Cmcm", "property": "refractive index and optical absorption", "method": {"name": "r²SCAN+U by independent particles, moved to HSE06's gap, without excitons, local fields, phonons or spin–orbit coupling", "program": "dft", "known_error": "We have no test on magnets, and in our tests on 54 other crystals with direct gaps over 1.2 eV, it missed the refractive index measured below the gap by 3% on average."}, "notes": ["In a magnet one shift for all transitions is crude, and those within an ion's own shell, which colour many such crystals, are missing.", "The onsets share the error of HSE06's gap. We have no test on such salts of divalent manganese, and in our tests on ten ionic halides without moments, to which it gave 4 to 6 eV, HSE06 was 1.1 to 2.6 eV narrower than the measured band gap.", "Coordinates of k are in the reciprocal axes of the conventional cell.", "The remaining notes are on the crystal's structure and ground state.", "In our tests on five chlorides and bromides, the gap in r²SCAN with a U was up to 1.5 eV too narrow.", "r²SCAN+U can choose the wrong magnetic order, or give one to a crystal that really has none."], "structure": {"cell": {"a": 3.739, "b": 12.509, "c": 9.926}, "sites": [["Na", "4c", 0, 0.2341, 0.25], ["Mn", "4a", 0, 0, 0], ["Br", "4c", 0, 0.9134, 0.25], ["Cl", "8f", 0, 0.3697, 0.5647]], "relaxed_in": "r²SCAN+U (U = 1.7 eV on Mn)", "starting_structure": "a calculated one from the Alexandria database"}, "values": {"refractive_index_at_long_wavelengths": 1.8, "electronic_permittivity": 3.23, "refractive_index_at_589_nm": 1.83, "refractive_index_at_589_nm_by_polarisation": {"along a": 1.82, "along b": 1.81, "along c": 1.85}, "birefringence_at_long_wavelengths": 0.038, "birefringence_at_589_nm": 0.045, "abbe_number": 36, "onset_of_direct_absorption_at_1_per_μm_eV": 5.29, "onset_above_band_gap_eV": 0.49, "onset_of_direct_absorption_at_10_per_μm_eV": 5.53, "direct_absorption_at_589_nm_per_μm": 0, "efficiency_of_an_ideal_solar_cell_0.5_μm_thick_by_direct_absorption_percent": 0.0}, "ground_state": {"method": "r²SCAN+U", "program": "dft", "energy_above_hull_meV_per_atom": 32, "magnetic_order": "antiferromagnetic"}, "notes_on_the_results": {"notes": ["Every transition is moved up by 0.73 eV, which makes the least direct gap 4.81 eV, as in HSE06. That is also its band gap, to within 0.02 eV.", "The transition across r²SCAN+U's least direct gap, at the zone-boundary point k = (0, 1, 0.5), is forbidden or nearly so: its Kane energy 2|p|²/m is under 0.01 eV. The first transition at that point whose mean Kane energy is 1 eV or more lies 1.96 eV higher.", "Direct absorption that is under 1 per μm, but can still matter in a thick piece, begins at the least direct gap of 4.81 eV.", "Some polarisation reaches 1 per μm at 5.27 eV, and at 5.45 eV all of them do, a spread of 0.18 eV. By axis, it is first reached at 5.27 eV along a, 5.45 eV along b and 5.29 eV along c.", "Up to 12 eV, the mean ε₂, smoothed by 0.1 eV, has peaks of 4.3 at 9.0 eV and 4.6 at 11.0 eV."]}, "run_times": {"this_property": ["HSE06 single point with band energies (10 atoms, 24 k-points, bands at 6 k-points, spin-polarised): 19 s on 16 vCPUs (Intel Xeon).", "r²SCAN+U single point with independent-particle optics (10 atoms, 160 k-points, 40-point k-mesh for the optics, 99 bands, k·p interpolation between the k-points, spin-polarised): 34 s on 16 vCPUs (Intel Xeon).", "r²SCAN+U single point with independent-particle optics (10 atoms, 160 k-points, 1 k-point for the optics, 33 empty bands, spin-polarised): 31 s on 16 vCPUs (AMD EPYC).", "Together these used 22 vCPU-minutes."]}}